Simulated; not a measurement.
{"formula": "Rb2Ag2NpS4", "space_group": "C2/m", "property": "band gap", "method": {"name": "HSE06, without phonons or spin–orbit coupling", "program": "dft", "known_error": "We have no test on such magnets, and in our tests on four magnetic dioxides of actinides HSE06 missed the measured gap by 0.3 eV on average."}, "notes": ["Whether the gap is direct is judged in the zone of the magnetic cell, which is twice as large as the crystal's primitive cell and folds its bands.", "Spin–orbit coupling, which is left out, splits a partly filled f shell, and may change this gap markedly.", "The remaining notes are on the crystal's structure and ground state.", "A partly filled 5f shell has several states in r²SCAN, and a calculation can end in one that is up to 0.1 eV per atom above the lowest, with another gap and another ranking of the magnetic orders.", "The ground state's moments on neptunium are the spins alone, without the orbital moments that spin–orbit coupling brings. The real moments on neptunium, and their order, may be quite different, or they may vanish.", "r²SCAN puts the filled 5f levels of neptunium too high and the empty ones too low, so the real gap may be much wider than r²SCAN's.", "r²SCAN+rVV10 can choose the wrong magnetic order, or give one to a crystal that really has none."], "values": {"band_gap_eV": 1.87, "gap_type": "indirect", "least_direct_gap_eV": 1.97, "band_gap_with_spin_orbit_eV": null}, "structure": {"cell": {"a": 14.947, "b": 4.109, "c": 7.815, "beta": 109.94}, "sites": [["Rb", "4i", 0.1352, 0, 0.5671], ["Ag", "4i", 0.3195, 0, 0.0191], ["Np", "2a", 0, 0, 0], ["S", "4i", 0.1901, 0, 0.1865], ["S", "4i", 0.4892, 0, 0.2299]], "relaxed_in": "r²SCAN+rVV10", "starting_structure": "a calculated one from the Alexandria database"}, "ground_state": {"method": "r²SCAN+rVV10", "program": "dft", "energy_above_hull_meV_per_atom": 0, "band_gap_eV": 1.0, "band_gap_with_spin_orbit_eV": 0.92, "magnetic_order": "antiferromagnetic"}, "notes_on_the_results": {"notes": ["HSE06 with spin–orbit coupling isn't set up here for magnets. The change that the coupling makes in r²SCAN+rVV10 would leave a gap of 1.79 eV, but what it does to this partly filled shell there needn't hold in HSE06."]}, "run_times": {"this_property": ["HSE06 single point with band energies, 2 runs (18 atoms, 3×3×3 k-mesh, bands at 8 k-points, spin-polarised): 14 to 16 min each on 32 vCPUs.", "PBEsol+U single point, 2 runs (18 atoms, 8 k-points, spin-polarised): 27 s to 6.3 min each on 4 vCPUs (Intel Xeon).", "PBEsol+U search for the lowest filling of the orbitals (18 atoms, 8 k-points, spin-polarised, light settings): 2.2 min on 4 vCPUs (AMD EPYC).", "Together these used 16 vCPU-hours."]}}